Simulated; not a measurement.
{"formula": "HgInGaSe4", "space_group": "I-4", "property": "band gap", "method": {"name": "HSE06, without phonons or spin–orbit coupling, but for the values that name the coupling", "program": "dft", "known_error": "In our tests on 150 semiconductors to which it gave 1 to 4 eV, HSE06 missed the measured gap by 0.3 eV on average, and was up to about 1 eV too narrow in ionic ones."}, "notes": ["The change that spin–orbit coupling makes to the gap is from HSE06 made self-consistent with it.", "In our tests on 16 gaps under 4 eV, HSE06 with the coupling was 0.2 eV narrower than measured on average, and it can be 1 eV narrower in an ionic crystal."], "structure": {"cell": {"a": 5.757, "c": 11.3}, "sites": [["Hg", "2a", 0, 0, 0], ["In", "2c", 0, 0.5, 0.25], ["Ga", "2b", 0, 0, 0.5], ["Se", "8g", 0.205, 0.2559, 0.6334]], "relaxed_in": "r²SCAN+rVV10", "starting_structure": "a calculated one from the Open Quantum Materials Database"}, "values": {"band_gap_eV": 1.68, "gap_type": "direct", "valence_top_at": "Γ", "conduction_bottom_at": "Γ", "least_direct_gap_eV": 1.68, "band_gap_with_spin_orbit_eV": 1.53, "least_direct_gap_with_spin_orbit_eV": 1.53}, "ground_state": {"method": "r²SCAN+rVV10", "program": "dft", "energy_above_hull_meV_per_atom": 0, "band_gap_eV": 1.21, "band_gap_with_spin_orbit_eV": 1.09, "magnetic_order": "none"}, "run_times": {"this_property": ["HSE06 single point with band energies (7 atoms, 75 k-points, bands at 2 k-points): 36 s on 16 vCPUs (Intel Xeon).", "HSE06 single point (7 atoms, 16 k-points): 12 s on 16 vCPUs (Intel Xeon).", "HSE06+SOC single point (7 atoms, 16 k-points): 58 s on 16 vCPUs (Intel Xeon).", "Together these used 28 vCPU-minutes."]}}